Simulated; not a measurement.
{"title": "HF breaking the Si–O back bond of (*O)₂SiF₂, with NH₃ as the proton's relay, on amorphous SiO₂ with 4.1 F per nm² (after 1 HF), at site 1", "sort": "cleavage of a back bond", "process": "chemical etching, by neutral molecules or atoms in a vacuum, with no ions, light or solvent", "equation": "(*O)₂SiF₂ + HF(g) + NH₃(g) → (*O)SiF₃ + *OH + NH₃(g)", "notation": "A star marks an atom that is bound to the rest of the solid, a dot a dangling bond, and (g) one molecule or atom in the gas.", "surface": "amorphous SiO₂ with 4.1 F per nm². The surface had already been through (*O)₃SiF + HF(g) → (*O)₂SiF₂ + *OH. Each earlier step gave the lowest such product that a search found, whatever its barrier. The values are those of this slab's site 1 alone, and a glass's other sites can differ widely, even with the same formula.", "molecules": ["HF, hydrogen fluoride", "NH₃, ammonia"], "series": [{"series": "A molecule breaks one of a surface atom's bonds (the etchant: HF; the surface: amorphous SiO₂ with 4.1 F per nm²; the site: 1; the bond: to *O (a back bond); the atom's end groups: F₂; the atom's bonds to the solid: 2; the earlier steps: 1 × HF)", "what_changes": "the proton's relay", "here": "NH₃"}, {"series": "A molecule breaks one of a surface atom's bonds (the etchant: HF; the proton's relay: NH₃; the atom's end groups: F₂; the atom's bonds to the solid: 2; the earlier steps: 1 × HF; the kind of bond: one to the solid)", "what_changes": "the surface and its site, and where an atom has unlike bonds the one that breaks", "here": "amorphous SiO₂ with 4.1 F per nm²; site 1; (*O)₂SiF₂; bond to *O (a back bond)"}, {"series": "A molecule breaks one of a surface atom's bonds (the etchant: HF; the proton's relay: NH₃; the surface: amorphous SiO₂ with 4.1 F per nm²; the site: 1; the atom's end groups at first: F; the kind of bond: one to the solid; the earlier steps' gas: HF)", "what_changes": "the number of earlier steps on that atom", "here": "1, (*O)₂SiF₂, bond to *O (a back bond)"}], "method": {"slab": "The slab was cut from a glass that the learned potential PET-MAD-S 1.6 quenched from the melt, and that r²SCAN+rVV10 relaxed to zero stress. Its lower part is held, and the cut bonds there are capped with H or OH. That potential chose which silanols to condense, and annealed the top, and r²SCAN+rVV10 then chose among several forms. F took the place of every silanol's OH, and one Si bears two. For this record DFT relaxed all but the 34 held atoms of the slab's 97 (Si₂₉H₇O₅₄F₇), in a periodic cell of 12.05 by 12.04 Å at 91° (1.45 nm²) that is 27.5 Å high. The cell's sides and the held atoms' places were set beforehand, with our DFT code, another plane-wave PAW code.", "dft": "Plane-wave PAW DFT in VASP 6.6.1, with a cutoff of 500 eV, the Γ point alone, Gaussian smearing of 0.01 eV and a dipole correction. Each gas is one molecule in a box, at the same cutoff. The PAW datasets are VASP's F_GW_new, H_GW, N_GW_new, O_GW_new and Si, whose projectors are applied in real space on slabs. Structures were converged on r²SCAN+rVV10's own forces, to 0.03 eV/Å unless a doubt says otherwise, by our optimiser, in which a learned potential only chooses the next point. Each energy is then a single point from a fresh start, with its total moment held at a whole number. Where a closed shell on a slab had orbitals that polarise easily, or a narrow gap, a start with opposed moments was tried too, and a triplet if that won, if the gap was narrow or, in r²SCAN+rVV10, if one atom had filled and empty levels close together. A molecule with a small gap was tried at other total moments. Other methods began from r²SCAN+rVV10's moments, and on a slab kept an open shell's total. The lowest state is given, and that search can miss a lower one. The values in HSE06-D3(BJ), rev-vdW-DF2 and RPBE are such single points on r²SCAN+rVV10's structures, and not those methods' own minima or saddles. RPBE has no dispersion term, so can put a state that dispersion binds, as it does a large adsorbed molecule, far too high. Short launches in RPBE start each run, seed its spins, and print the charges of r²SCAN+rVV10's orbitals, which they then hold still. Their energies and forces, of which VASP can warn, aren't used. HSE06's exact exchange is on VASP's coarser grid (PRECFOCK = Fast), which by an estimate puts about 1% of such cases off by 0.02 to 0.05 eV, or over 10% of a small value.", "search": "Paths were searched with the potential PET-MAD (PET-MAD-S 1.6, learned from r²SCAN without spin), with D3(BJ) added. From 2 choices of reacting atoms it relaxed 179 poses with the bonds half made, tried to climb from 28 of them to saddles, and drove the bonds from 16 other starts, and found 7 paths, repeats included. 4 of the lowest paths were then tried in DFT. The record gives one that runs downhill from the gas if there is one, and otherwise the lowest, preferring those without side reactions. Each saddle has a negative curvature in DFT, and was followed down on both sides. A lower path, or another reaction altogether, may exist. Any barrier between the gas and the path's start wasn't searched for in DFT. Beside those counts, a second search from 40 new starts, with another learned potential, offered DFT two further paths. The lowest product was also sought by a second search, from new starts. Adsorbed forms were then sought again, by 234 relaxations on PET-MAD, this time also keeping those in which a proton passes to a base. DFT relaxed none of the new forms.", "clusters": "A value “on a cluster” is the slab's in HSE06-D3(BJ), plus the named method's less HSE06-D3(BJ)'s on H8F3NO2Si2, which is cut from each structure around the reacting atoms, with H on its 4 cut bonds. A gas is its own cluster. Those runs are PySCF's, all-electron and scalar-relativistic (X2C), with density fitting and no counterpoise correction. The functionals are in x2c-TZVPPall with added diffuse functions, and the VV10 and rVV10 terms are evaluated on densities that were converged without them. CCSD(T) is on restricted Hartree–Fock orbitals in x2c-TZVPPall, with a frozen core, and without the empty natural orbitals that MP2 and HSE06 hardly fill. MP2 adds those orbitals and the step to x2c-QZVPPall with diffuse functions, without extrapolating. Whatever the cluster leaves out, such as most of a molecule's binding by dispersion, stays the hybrid's. As a test of the cut, the change from r²SCAN+rVV10 to HSE06-D3(BJ) in the barrier differs by 0.03 eV between cluster and slab, or 10% of that value. In six steps of deposition, ωB97M-V's values on a cluster lay a mean 0.07 eV (6%) from its values on the whole slab in our DFT code, mostly binding more, and 0.19 eV (25%) for one adsorption.", "zero_point_terms": "They are harmonic, from the vibrations of 12 atoms at and around the reacting bonds, with all the others held. DFT's are from central differences of 0.03 Å, which soften the turning of an X–H, so that a free H₂'s or HF's reads up to about 200i cm⁻¹. "}, "known_errors": ["Where 17 saddles from the same search were set against experiments, mostly for small molecules on silicon and metals, r²SCAN+rVV10's energy from the gas was off by 0.38 eV on average (70% of their mean size), and too low in 16. Against seven measured activation energies of eliminations from silanes, halodisilanes and germanes in the gas, r²SCAN+rVV10 with zero-point terms was off by 0.18 eV on average (8%), and missed our mark on the changes between like reactions (0.28 eV off, or about 100% of their mean size). On those molecules ωB97M-V (7%) and CCSD(T) (5%) met our marks. The highest step of one atom's removal didn't predict the measured activation energies of eight whole etches of Si and SiO₂, and missed our mark. Three of those, all by halogens or their atoms, had a stage for which no path to a stable product was found, and the other five were off by 0.8 eV on average (about 80%). These checks, and any counts of repeated searches, are from calculations in our DFT code, another code. The quickest 26 of 28 steps that were searched afresh in both codes had the same sort of outcome, though in one a search found only a part of the path. Their r²SCAN+rVV10 barriers and other energies differed by a mean 0.018 eV (under 2%), and by at most 0.05 eV but for two reaction energies (0.13 and 0.28 eV), whose searches probably found different products. The other 2 weren't compared.", "In a random 44 steps with a whole barrier, a harder search from another seed moved that by a mean 0.04 eV (3%), and lowered no highest saddle by over 0.05 eV, but in two it found only a barrier 0.3 or 0.5 eV (5 or 48%) higher. Of eight with a partial or stray path, it lowered one by 1.05 eV (75% of those barriers' mean). Of 11 with no barrier, it gave a saddle in one. ", "Energies are electronic ones, extrapolated to no smearing, with no zero-point, thermal or entropy terms and no spin–orbit coupling. They hold for this slab and coverage, and the slab's size wasn't varied for this case.", "A lower adsorbed form may still lie nearby. ", "A surface that earlier steps prepared may not be in its lowest form. "], "reacting_bonds": {"mechanism_searched": "The reacting Si atom gains F, and the O atom from which it parts gains H. The proton goes by way of NH₃, which takes it and gives up one of its own.", "site_and_mechanism": "by a relay", "bonds_to_form": ["Si74–F98", "N100–H99", "O77–H101"], "bonds_to_break": ["F98–H99", "N100–H101", "Si74–O77"]}, "outcome": "Two saddles were found on the path. The step's largest rise is from intermediate 2 to the products apart.", "values": [{"quantity": "barrier", "definition": "The energy of saddle 2 less that of intermediate 2. It's the path's largest rise from a minimum to a later saddle. Each method takes its own largest such value, among the sound states that it calculated, so in RPBE it's from the path's start to saddle 1.", "eV": {"r²SCAN+rVV10": 0.32, "CCSD(T) on a cluster": 0.35, "HSE06-D3(BJ)": 0.29, "rev-vdW-DF2": 0.28, "RPBE": 0.3, "ωB97M-V on a cluster": 0.37}, "agreement": "The slab's 3 methods with dispersion span 0.04 eV, or 12% of r²SCAN+rVV10's value.", "zero_point_term_to_add_eV": {"r²SCAN+rVV10": -0.12}}, {"quantity": "saddle's energy from the gas", "definition": "The energy of saddle 1 less that of the reactants apart. It's negative where the saddle lies below the gas's level.", "eV": {"r²SCAN+rVV10": -1.23, "CCSD(T) on a cluster": -0.77, "HSE06-D3(BJ)": -0.94, "rev-vdW-DF2": -1.04, "RPBE": -0.1, "ωB97M-V on a cluster": -0.93}, "agreement": "The slab's 3 methods with dispersion agree on the sign, and span 0.29 eV, or 24% of r²SCAN+rVV10's value. RPBE, without dispersion, has the same sign as r²SCAN+rVV10.", "zero_point_term_to_add_eV": {"r²SCAN+rVV10": 0.17}}, {"quantity": "reverse barrier", "definition": "The energy of saddle 1 less that of intermediate 2. It's the largest such rise on the way back from the path's end. Each method takes its own largest such value, among the sound states that it calculated, so in RPBE it's from the path's end to saddle 1.", "eV": {"r²SCAN+rVV10": 0.42, "CCSD(T) on a cluster": 0.52, "HSE06-D3(BJ)": 0.46, "rev-vdW-DF2": 0.43, "RPBE": 0.3, "ωB97M-V on a cluster": 0.5}, "agreement": "The slab's 3 methods with dispersion span 0.04 eV, or 10% of r²SCAN+rVV10's value.", "zero_point_term_to_add_eV": {"r²SCAN+rVV10": -0.1}}, {"quantity": "largest rise", "definition": "Each method's own largest rise from one state to a later one, between the reactants and the products, among the states that it calculated. In r²SCAN+rVV10 it's from intermediate 2 to the products apart.", "eV": {"r²SCAN+rVV10": 0.92, "CCSD(T) on a cluster": 0.7, "HSE06-D3(BJ)": 0.8, "rev-vdW-DF2": 0.84, "RPBE": 0.3, "ωB97M-V on a cluster": 0.8}, "agreement": "The slab's 3 methods with dispersion span 0.12 eV, or 13% of r²SCAN+rVV10's value.", "zero_point_term_to_add_eV": {"r²SCAN+rVV10": -0.17}}, {"quantity": "adsorption energy", "definition": "The energy of the path's start less that of the reactants apart. It's negative where the gas binds, before it reacts. Only places near the reacting sites were searched.", "eV": {"r²SCAN+rVV10": -1.32, "CCSD(T) on a cluster": -0.98, "HSE06-D3(BJ)": -1.11, "rev-vdW-DF2": -1.16, "RPBE": -0.41, "ωB97M-V on a cluster": -1.06}, "agreement": "The slab's 3 methods with dispersion agree on the sign, and span 0.21 eV, or 16% of r²SCAN+rVV10's value. RPBE, without dispersion, has the same sign as r²SCAN+rVV10.", "zero_point_term_to_add_eV": {"r²SCAN+rVV10": 0.15}}, {"quantity": "reaction energy", "definition": "The energy of the products apart less that of the reactants apart. It's negative where the step releases energy. The surface after was relaxed from this path's end, and may not be in its lowest form.", "eV": {"r²SCAN+rVV10": -0.73, "CCSD(T) on a cluster": -0.6, "HSE06-D3(BJ)": -0.6, "rev-vdW-DF2": -0.63, "RPBE": -0.23, "ωB97M-V on a cluster": -0.64}, "agreement": "The slab's 3 methods with dispersion agree on the sign, and span 0.13 eV, or 18% of r²SCAN+rVV10's value. RPBE, without dispersion, has the same sign as r²SCAN+rVV10.", "zero_point_term_to_add_eV": {"r²SCAN+rVV10": 0.1}}, {"quantity": "reaction energy before anything leaves", "definition": "The energy of the path's end less that of the reactants apart.", "eV": {"r²SCAN+rVV10": -1.4, "CCSD(T) on a cluster": -1.11, "HSE06-D3(BJ)": -1.21, "rev-vdW-DF2": -1.24, "RPBE": -0.4, "ωB97M-V on a cluster": -1.18}, "agreement": "The slab's 3 methods with dispersion agree on the sign, and span 0.19 eV, or 14% of r²SCAN+rVV10's value. RPBE, without dispersion, has the same sign as r²SCAN+rVV10.", "zero_point_term_to_add_eV": {"r²SCAN+rVV10": 0.16}}, {"quantity": "desorption energy of what leaves", "definition": "The energy of the products apart less that of the path's end. It includes the surface's relaxation afterwards, and no barrier to it was searched for.", "eV": {"r²SCAN+rVV10": 0.67, "CCSD(T) on a cluster": 0.51, "HSE06-D3(BJ)": 0.61, "rev-vdW-DF2": 0.62, "RPBE": 0.17, "ωB97M-V on a cluster": 0.54}, "agreement": "The slab's 3 methods with dispersion agree on the sign, and span 0.06 eV, or 9% of r²SCAN+rVV10's value. RPBE, without dispersion, has the same sign as r²SCAN+rVV10.", "zero_point_term_to_add_eV": {"r²SCAN+rVV10": -0.05}}], "rate_constants": {"about": "log₁₀ of rates in s⁻¹ over one saddle at one site, by harmonic transition-state theory. Each takes its method's energies, and r²SCAN+rVV10's quantum vibrations of the atoms that the zero-point terms cover, with those under 50 cm⁻¹ raised to that. The spread is that of the methods with dispersion. It isn't the whole error, since tunnelling, other paths, anharmonic motion and the other atoms' entropy are left out. None is given where a barrier is too low for the theory, or from a molecule that the method binds by under 3kT. They haven't been checked against measurements, and aren't rates of growth or etching.", "tables": [{"of": "From intermediate 2 over saddle 2. The products lie above this saddle, so the whole step can be far slower.", "rates": [{"celsius": 25, "log10_per_second": {"r²SCAN+rVV10": 9.8, "CCSD(T) on a cluster": 9.4, "HSE06-D3(BJ)": 10.3, "rev-vdW-DF2": 10.6, "RPBE": null, "ωB97M-V on a cluster": 9.1}, "spread_in_decades": 1.5}, {"celsius": 250, "log10_per_second": {"r²SCAN+rVV10": 11.5, "CCSD(T) on a cluster": 11.3, "HSE06-D3(BJ)": 11.8, "rev-vdW-DF2": 11.9, "RPBE": null, "ωB97M-V on a cluster": 11.1}, "spread_in_decades": 0.8}, {"celsius": 600, "log10_per_second": {"r²SCAN+rVV10": null, "CCSD(T) on a cluster": 12.3, "HSE06-D3(BJ)": null, "rev-vdW-DF2": null, "RPBE": null, "ωB97M-V on a cluster": 12.2}}]}, {"of": "Backwards from intermediate 2 over saddle 1. The molecule can desorb instead, so this doesn't rank gases by how readily they react.", "rates": [{"celsius": 25, "log10_per_second": {"r²SCAN+rVV10": 8.0, "CCSD(T) on a cluster": 6.3, "HSE06-D3(BJ)": 7.5, "rev-vdW-DF2": 7.9, "RPBE": null, "ωB97M-V on a cluster": 6.7}, "spread_in_decades": 1.7}, {"celsius": 250, "log10_per_second": {"r²SCAN+rVV10": 10.6, "CCSD(T) on a cluster": 9.6, "HSE06-D3(BJ)": 10.3, "rev-vdW-DF2": 10.5, "RPBE": null, "ωB97M-V on a cluster": 9.8}, "spread_in_decades": 1.0}, {"celsius": 600, "log10_per_second": {"r²SCAN+rVV10": 12.0, "CCSD(T) on a cluster": 11.4, "HSE06-D3(BJ)": 11.8, "rev-vdW-DF2": 12.0, "RPBE": null, "ωB97M-V on a cluster": 11.5}, "spread_in_decades": 0.6}]}]}, "notes": ["Where two minima follow each other on the path, the saddle between them wasn't located. They can differ in conformation or in bonding.", "A separate search over sites and conformers found no product of this equation alone that lies more than 0.05 eV below this path's."], "states": {"about": "All of these are r²SCAN+rVV10's, unless a key names another method. An atom's number is its place in the cell, and a bonded neighbour is any atom within about 1.3 times the sum of the covalent radii, which at a saddle can be a mere contact. Energies count from the surface before the step, with any arriving gas far away. An imaginary wavenumber is from DFT's curvature along a direction that the optimiser's model gave, so its size is roughly a lower limit. Stiff vibrations are the harmonic ones above 1300 cm⁻¹, of the atoms around the reacting bonds alone. A slab's gap and edges are those of the whole thin slab at its k-points, surface states and underside included, so they aren't the material's own. Where a molecule has no bound empty level, its LUMO is a state of its box. The dipole is the whole cell's, and is positive where its positive end is on top. Bader's charges are from VASP's smooth valence density, in basins that critic2 found, and in tests lay up to 0.23 e from those of our DFT code (about 6% of Si's, and 10% of H's). ", "in_order": [{"state": "the surface before the step", "is": "a minimum", "lengths_Å": {"Si74–O77": 1.6}, "bonded_neighbours_Å": {"Si74": "F96 1.56, F94 1.57, O77 1.60, O63 1.60", "O77": "Si69 1.60, Si74 1.60"}, "bader_charges_e": {"Si74": 3.28, "O77": -1.63}, "gap_eV": {"r²SCAN+rVV10": 6.51, "HSE06-D3(BJ)": 7.66}, "band_edges_from_the_vacuum_eV": {"r²SCAN+rVV10": {"highest_filled": -8.84, "lowest_empty": -2.33}, "HSE06-D3(BJ)": {"highest_filled": -9.83, "lowest_empty": -2.17}}, "dipole_e_Å": -0.89, "angles_deg": {"Si74–O77–Si69": 157}}, {"state": "the first arriving gas", "is": "a molecule of HF", "lengths_Å": {"F98–H99": 0.92}, "stiff_vibrations_per_cm": [4055], "bonded_neighbours_Å": {"F98": "H99 0.92", "H99": "F98 0.92"}, "bader_charges_e": {"F98": -0.77, "H99": 0.77}, "homo_lumo_gap_eV": {"r²SCAN+rVV10": 9.72, "HSE06-D3(BJ)": 10.73}}, {"state": "the second arriving gas", "is": "a molecule of NH₃", "lengths_Å": {"N100–H101": 1.01}, "stiff_vibrations_per_cm": [1663, 1665, 3449, 3570, 3574], "bonded_neighbours_Å": {"N100": "H102 1.01, H101 1.01, H103 1.01", "H101": "N100 1.01"}, "bader_charges_e": {"N100": -1.23, "H101": 0.41}, "homo_lumo_gap_eV": {"r²SCAN+rVV10": 6.21, "HSE06-D3(BJ)": 6.75}}, {"state": "the path's start", "is": "a minimum", "energy_eV": -1.32, "lengths_Å": {"Si74–F98": 2.9, "N100–H99": 1.4, "O77–H101": 5.67, "F98–H99": 1.06, "N100–H101": 1.01, "Si74–O77": 1.6}, "stiff_vibrations_per_cm": [1311, 1368, 1643, 1668, 1819, 3440, 3548, 3569], "bonded_neighbours_Å": {"Si74": "F96 1.56, F94 1.58, O77 1.60, O63 1.61", "O77": "Si69 1.60, Si74 1.60", "F98": "H99 1.06", "H99": "F98 1.06", "N100": "H101 1.01, H102 1.02, H103 1.02", "H101": "N100 1.01"}, "bader_charges_e": {"Si74": 3.28, "O77": -1.62, "F98": -0.8, "H99": 0.69, "N100": -1.24, "H101": 0.45, "sum over the atoms from the gas": 0.04}, "gap_eV": {"r²SCAN+rVV10": 6.5, "HSE06-D3(BJ)": 7.65}, "dipole_e_Å": -0.22}, {"state": "saddle 1", "is": "a saddle", "energy_eV": -1.23, "lengths_Å": {"Si74–F98": 2.22, "N100–H99": 1.17, "O77–H101": 5.0, "F98–H99": 1.27, "N100–H101": 1.01, "Si74–O77": 1.61}, "angles_deg": {"H99–F98–Si74": 121, "O77–Si74–F98": 80, "F98–H99–N100": 170, "H101–N100–H99": 112, "N100–H101–O77": 69, "Si74–O77–H101": 56}, "stiff_vibrations_per_cm": [1502, 1515, 1598, 1667, 1730, 3424, 3523, 3562], "bonded_neighbours_Å": {"Si74": "F96 1.58, F94 1.60, F98 2.22, O77 1.61, O63 1.62", "O77": "Si69 1.59, Si74 1.61", "F98": "H99 1.27, Si74 2.22", "H99": "N100 1.17, F98 1.27", "N100": "H101 1.01, H103 1.02, H102 1.02, H99 1.17", "H101": "N100 1.01"}, "bader_charges_e": {"Si74": 3.28, "O77": -1.62, "F98": -0.8, "H99": 0.63, "N100": -1.27, "H101": 0.48}, "gap_eV": {"r²SCAN+rVV10": 6.48, "HSE06-D3(BJ)": 7.55}, "dipole_e_Å": 0.04}, {"state": "intermediate 1", "is": "a minimum", "energy_eV": -1.35, "lengths_Å": {"Si74–F98": 1.8, "N100–H99": 1.07, "O77–H101": 4.88, "F98–H99": 1.52, "N100–H101": 1.01, "Si74–O77": 1.66}}, {"state": "intermediate 2", "is": "a minimum", "energy_eV": -1.65, "lengths_Å": {"Si74–F98": 1.67, "N100–H99": 1.02, "O77–H101": 1.82, "F98–H99": 2.31, "N100–H101": 1.04, "Si74–O77": 1.71}, "bonded_neighbours_Å": {"Si74": "F96 1.60, F98 1.67, F94 1.70, O63 1.66, O77 1.71", "O77": "Si69 1.60, Si74 1.71", "F98": "Si74 1.67", "H99": "N100 1.02", "N100": "H103 1.01, H99 1.02, H101 1.04, H102 1.04", "H101": "N100 1.04"}, "bader_charges_e": {"Si74": 3.29, "O77": -1.61, "F98": -0.85, "H99": 0.56, "N100": -1.33, "H101": 0.58}, "gap_eV": {"r²SCAN+rVV10": 6.38, "HSE06-D3(BJ)": 7.38}, "dipole_e_Å": 0.17}, {"state": "saddle 2", "is": "a saddle", "energy_eV": -1.33, "lengths_Å": {"Si74–F98": 1.58, "N100–H99": 1.02, "O77–H101": 1.29, "F98–H99": 2.84, "N100–H101": 1.2, "Si74–O77": 2.37}, "angles_deg": {"H99–F98–Si74": 97, "O77–Si74–F98": 76, "F98–H99–N100": 83, "H101–N100–H99": 109, "N100–H101–O77": 175, "Si74–O77–H101": 97}, "stiff_vibrations_per_cm": [1367, 1510, 1536, 1686, 1698, 3363, 3500, 3568], "bonded_neighbours_Å": {"Si74": "F98 1.58, F94 1.58, F96 1.59, O63 1.62", "O77": "Si69 1.57", "F98": "Si74 1.58", "H99": "N100 1.02", "N100": "H103 1.01, H99 1.02, H102 1.02, H101 1.20", "H101": "N100 1.20"}, "bader_charges_e": {"Si74": 3.28, "O77": -1.52, "F98": -0.84, "H99": 0.53, "N100": -1.34, "H101": 0.61}, "gap_eV": {"r²SCAN+rVV10": 6.17, "HSE06-D3(BJ)": 7.24}, "dipole_e_Å": -0.14}, {"state": "the path's end", "is": "a minimum", "energy_eV": -1.4, "lengths_Å": {"Si74–F98": 1.57, "N100–H99": 1.01, "O77–H101": 1.06, "F98–H99": 2.75, "N100–H101": 1.5, "Si74–O77": 2.84}, "stiff_vibrations_per_cm": [1342, 1633, 1662, 2052, 3443, 3555, 3579], "bonded_neighbours_Å": {"Si74": "F98 1.57, F94 1.57, F96 1.57, O63 1.60", "O77": "H101 1.06, Si69 1.58", "F98": "Si74 1.57", "H99": "N100 1.01", "N100": "H103 1.01, H99 1.01, H102 1.02", "H101": "O77 1.06"}, "bader_charges_e": {"Si74": 3.28, "O77": -1.52, "F98": -0.83, "H99": 0.46, "N100": -1.28, "H101": 0.66}, "gap_eV": {"r²SCAN+rVV10": 6.17, "HSE06-D3(BJ)": 7.16}, "dipole_e_Å": -0.33}, {"state": "the surface after the step", "is": "a minimum", "lengths_Å": {"Si74–F98": 1.56, "O77–H101": 0.97, "Si74–O77": 3.05}, "stiff_vibrations_per_cm": [3566], "bonded_neighbours_Å": {"Si74": "F98 1.56, F96 1.57, F94 1.57, O63 1.60", "O77": "H101 0.97, Si69 1.60", "F98": "Si74 1.56", "H101": "O77 0.97"}, "bader_charges_e": {"Si74": 3.28, "O77": -1.49, "F98": -0.82, "H101": 0.7}, "gap_eV": {"r²SCAN+rVV10": 6.56, "HSE06-D3(BJ)": 7.71}, "band_edges_from_the_vacuum_eV": {"r²SCAN+rVV10": {"highest_filled": -8.7, "lowest_empty": -2.14}, "HSE06-D3(BJ)": {"highest_filled": -9.68, "lowest_empty": -1.97}}, "dipole_e_Å": -0.75}, {"state": "the leaving gas", "is": "a molecule of NH₃", "lengths_Å": {"N100–H99": 1.01}, "stiff_vibrations_per_cm": [1663, 1664, 3448, 3571, 3571], "bonded_neighbours_Å": {"H99": "N100 1.01", "N100": "H99 1.01, H102 1.01, H103 1.01"}, "bader_charges_e": {"H99": 0.41, "N100": -1.23}, "homo_lumo_gap_eV": {"r²SCAN+rVV10": 6.21, "HSE06-D3(BJ)": 6.75}}]}, "structures": {"about": "Positions in Å of the reacting groups and the atoms that hold them, with the vacuum along +z. The minima and saddles are r²SCAN+rVV10's. The slab is periodic in its plane, so two bonded atoms may be printed a cell apart.", "the path's start": "O63 6.81 3.24 13.21; Si69 5.92 -0.28 14.23; Si74 5.56 2.83 14.14; O77 5.49 1.25 14.39; F94 4.25 3.23 13.36; F96 5.53 3.65 15.47; F98 7.81 2.08 15.80; H99 8.45 2.64 16.43; N100 9.41 3.21 17.27; H101 9.04 3.84 17.97; H102 9.89 2.44 17.73; H103 10.11 3.71 16.73", "saddle 1": "O63 6.76 3.27 13.20; Si69 5.93 -0.35 14.24; Si74 5.80 2.75 14.40; O77 5.49 1.17 14.42; F94 4.38 3.33 13.94; F96 5.93 3.49 15.80; F98 7.73 1.99 15.19; H99 8.35 2.60 16.12; N100 9.02 2.99 16.99; H101 8.48 3.45 17.72; H102 9.51 2.18 17.36; H103 9.71 3.64 16.61", "saddle 2": "O63 6.82 3.25 13.22; Si69 6.09 -0.39 14.33; Si74 5.32 3.14 13.80; O77 6.21 1.14 14.70; F94 4.45 2.03 13.08; F96 4.62 4.47 13.28; F98 5.20 3.35 15.36; H99 7.97 3.14 15.94; N100 7.68 2.26 16.36; H101 6.96 1.68 15.60; H102 8.52 1.68 16.50; H103 7.21 2.45 17.24", "the path's end": "O63 6.81 3.33 13.18; Si69 6.14 -0.52 14.36; Si74 5.34 3.52 13.78; O77 6.26 1.01 14.74; F94 4.36 2.43 13.21; F96 4.79 4.92 13.32; F98 5.34 3.55 15.34; H99 7.90 3.04 16.20; N100 7.58 2.17 16.61; H101 6.80 1.44 15.55; H102 8.40 1.64 16.87; H103 7.04 2.40 17.44"}, "notes_on_the_results": {"doubts": ["This is one patch of 1.5 nm² of one glass, whose sites differ from each other and from other patches'. It has strained small rings, and hollows about 5 Å deep. Its highest filled level lies at its back."]}, "run_times": ["search for the lowest product with the learned potential PET-MAD and D3(BJ), 3 runs (97 to 103 atoms): 467 to 794 s each on 16 vCPUs (AMD EPYC).", "relaxations with the learned potential PET-MAD and D3(BJ) (97 atoms): 380 s on 8 vCPUs (AMD EPYC).", "search for the step's paths with the learned potential PET-MAD and D3(BJ) (103 atoms): 4,405 s on 16 vCPUs (AMD EPYC).", "starts for a second search with the learned potential PET-MAD and D3(BJ) (103 atoms): 487 s on 8 vCPUs (AMD EPYC).", "searches for saddles and their ends with a learned potential, and not DFT (103 atoms): 64 s on one shared H100.", "single points on a second search's paths with the learned potential PET-MAD and D3(BJ) (103 atoms): 252 s on 4 vCPUs (AMD EPYC).", "first guesses at the step's saddles with the learned potential PET-MAD and D3(BJ) (99 atoms): 461 s on 16 vCPUs (AMD EPYC).", "relaxations with a learned potential, and not DFT (99 atoms): 49 s on one shared H100.", "checks of the proposed structures with the learned potential PET-MAD and D3(BJ) (99 atoms): 23 s on 8 vCPUs (AMD EPYC).", "search for adsorbed complexes with the learned potential PET-MAD and D3(BJ), 2 runs (103 atoms): 529 to 635 s each on 16 vCPUs (Intel Xeon).", "single points of a molecule or a capped cluster in HSE06-D3(BJ), ωB97M-V, r²SCAN+rVV10, in a triple-zeta basis, in PySCF, 10 runs (2 to 16 atoms): 8 to 147 s each on 8 vCPUs (AMD EPYC, Intel Xeon).", "CCSD(T) of a molecule or a capped cluster in a triple-zeta basis, with MP2 in a quadruple-zeta one, in PySCF, 4 runs (2 to 10 atoms): 9 to 86 s each on 8 vCPUs (AMD EPYC, Intel Xeon).", "CCSD(T) of a molecule or a capped cluster in a triple-zeta basis, with MP2 in a quadruple-zeta one, in PySCF, 6 runs (12 to 16 atoms): 109 to 523 s each on 16 vCPUs (AMD EPYC, Intel Xeon)."]}